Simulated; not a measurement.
{"formula": "BaLa2O4", "space_group": "Pnma", "property": "point defect", "of": {"defect": "F on O's site", "site": ["O", "4c", 0.0684, 0.25, 0.5778]}, "method": {"name": "r²SCAN supercell at one k-point, searched from several starting structures in PBEsol, corrected for its size, and set against HSE06's band edges", "program": "VASP 6.6.1, with our DFT code for the band edges and the permittivity, and pydefect 0.10.1 for the correction", "known_error": "Twenty donors' levels were 0.15 eV from measured ones on average, but the seven deeper than 0.1 eV were 0.4 off and the worst 1.4; formation energies were 0.5 eV off for Schottky and Frenkel pairs, nearly all in halides, and a like calculation of neutral oxygen vacancies was 0.8 eV off."}, "notes": ["The remaining notes are on the crystal's structure and ground state.", "The gap in r²SCAN is typically 20 to 30% too narrow, by our tests."], "caution": "Some of these results are doubtful; see the notes after them.", "values": {"host_band_gap_eV": 4.55, "stable_charges": [1, 0], "further_charges_may_be_stable": true, "transition_levels": [{"charges": "+1/0", "above_valence_band_eV": null, "below_conduction_band_eV": null}], "formation_energy_with_fermi_level_at_valence_band_top_eV": {"+1": -3.46, "0": null}, "formation_energy_with_fermi_level_in_mid_gap_eV": -1.19, "growth_for_these_energies": {"favours_the_defect": "most", "chemical_potentials_from_elements_at_0_K_eV": {"F": -6.28, "O": -5.61}, "in_equilibrium_with": ["elemental Ba", "solid La₂O₃ from the Materials Project", "solid BaF₂ from the Materials Project"]}}, "structure": {"cell": {"a": 10.715, "b": 3.703, "c": 12.652}, "sites": [["Ba", "4c", 0.2508, 0.25, 0.1456], ["La", "4c", 0.0733, 0.25, 0.8851], ["La", "4c", 0.0844, 0.25, 0.3886], ["O", "4c", 0.0684, 0.25, 0.5778], ["O", "4c", 0.2852, 0.25, 0.8219], ["O", "4c", 0.3726, 0.25, 0.5164], ["O", "4c", 0.4915, 0.25, 0.2837]], "relaxed_in": "r²SCAN", "starting_structure": "a calculated one from the Materials Project"}, "ground_state": {"method": "r²SCAN", "program": "our DFT code", "energy_above_hull_meV_per_atom": 0, "magnetic_order": "none"}, "notes_on_the_results": {"notes": ["Charges from +1 to −1 were calculated, in a supercell of 84 atoms whose images lie 10.7 Å apart. There, at one mean-value k-point, away from Γ, VASP relaxed ten defect structures with PBEsol, and then, with r²SCAN, the best at each charge that the defect held. A relaxation stops, often at its first step in the second functional, once it is predicted to gain under 4 meV more in the first or 8 meV in the second, and that gain is counted. One that runs out of steps may have up to 50 meV left. The size correction (after Kumagai and Oba) uses a static permittivity of 24 to 32 by axis. Of three sites it is on the one that is lowest at a charge of +1, by 0.00 and 0.13 eV in PBEsol. Its other charges were started only there, and on another site its levels may differ. Of the four sites that O has, only three were calculated.", "Aligned by the mean electrostatic potential, HSE06's valence-band top lies 0.72 eV below r²SCAN's, and its conduction-band bottom 0.25 eV above r²SCAN's, whose gap is 3.58 eV with the supercell's settings. Unless it is said below, a deep level stays put while those edges move, so its depth changes by that edge's shift.", "The level (+1/0) isn't settled: at a charge of 0, the search for a trapped electron found only one that has at most a quarter of its orbital on any one atom, and whose depth this method can't give. It isn't known whether the defect can turn negative.", "At a charge of +1, it has 3 La at 2.56 to 2.68 Å, 2 Ba at 2.78 Å and 2 O at 3.07 Å, where O had 3 La at 2.40 to 2.51 Å, 2 Ba at 2.81 Å and 2 O at 3.07 Å.", "Much of the conduction-band bottom lies on La, whose 4f levels r²SCAN misplaces, so the defect's levels are less sure than usual. At a charge of −1 the extra electrons spread widely from each of the search's usual starting structures that settled in PBEsol, whose conduction band lies too low. So four distorted starting structures were relaxed again at a k-point where that band lies 0.54 eV higher. None gave a settled structure with those electrons localised in the gap. A DX centre isn't ruled out.", "These further numbers aren't settled. At a charge of 0 the search for a trapped electron found one that is bound by 0.22 eV, but only 19% of it lies on its leading atom. The distortion that traps the electron costs 0.68 eV, so that its light would peak at 3.65 eV.", "These numbers aren't settled, and are only for information. With the Fermi level at the valence-band top, the formation energy came out at 1.07 eV or less at a charge of 0. A bound isn't a run's energy, but that of the next charge with a weakly bound carrier added.", "F₂ and O₂ are taken as no richer than at 1000 K and 1 bar, and all else is at 0 K. With the Fermi level less than 3.46 eV above the valence-band top its energy is below zero, so it would form until it had pushed the Fermi level back.", "Only the nearest neighbours are listed, so longer bonds may be left out. HSE06 often makes so wide a gap too narrow, by a few tenths of an eV or, in the widest, by over 2 eV, so levels may lie further from one edge or both than is given, and one just inside the true gap may be missed. The edges' error also passes into the formation energies of charged states, and of those with a shallow or localised carrier.", "The remaining notes are on the crystal's structure and ground state.", "Learned potentials relaxed some other structures of this formula and put them higher, and DFT didn't calculate them, so one may still be lower."]}, "run_times": {"this_property": ["Our DFT code, r²SCAN single point (28 atoms, 20 k-points): 31 s on 4 vCPUs (AMD EPYC).", "Our DFT code, HSE06 single point with band energies (28 atoms, 12 k-points, bands at 2 k-points): 4.3 min on 16 vCPUs (AMD EPYC).", "Our DFT code, r²SCAN single point with band energies (28 atoms, 48 k-points, bands at 4 k-points): 13 s on 16 vCPUs (AMD EPYC).", "Our DFT code, r²SCAN DFPT Γ-point phonons, permittivity and Born charges with their ground state (28 atoms, 20 k-points, further k-points of its own for the field's response): 88 s on 16 vCPUs (AMD EPYC).", "pydefect, finite-size charge corrections, 15 runs: 2 to 6 s each on 4 vCPUs (AMD EPYC), summing to 50 s.", "Its runs, timed or not, include those on the perfect crystal, and any on an element, but not those behind its hull of competing phases."]}}